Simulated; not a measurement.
{"formula": "CuCo3(PO4)4", "space_group": "Pm", "property": "band gap and magnetic moments under pressure", "method": {"name": "r²SCAN+U (U = 2.3 eV on Co), from cells of slightly less and more volume with the shape and atoms relaxed, at 0 K", "program": "dft", "known_error": "In our tests of r²SCAN on nine mostly stiff crystals without moments, the gap's dE/d ln V was on average 1.0 eV from the measured one and its dE/dP 7 meV per GPa, though a soft crystal's error per GPa can be many times that, and those tests say nothing of a magnet's slopes."}, "notes": ["The remaining notes are on the crystal's structure and ground state.", "r²SCAN binds monovalent Cu in oxides too weakly against divalent Cu and the metal, by about 0.1 eV for each Cu atom in our test against measurement. So it makes Cu₂O unstable against CuO and Cu, though the real one is stable.", "In our tests on oxides, the gap in r²SCAN with a U missed measured ones by 0.5 eV on average, and was about as often too wide as too narrow.", "r²SCAN+U can choose the wrong magnetic order, or give one to a crystal that really has none."], "caution": "Some of these results are doubtful; see the notes after them.", "structure": {"cell": {"a": 4.824, "b": 5.85, "c": 9.726, "beta": 92.45}, "sites": [["Cu", "1a", 0.0808, 0, -0.0226], ["Co", "1a", 0.3991, 0, 0.5071], ["Co", "1b", 0.5084, 0.5, 0.0693], ["Co", "1b", 0.8997, 0.5, 0.5495], ["P", "1a", 0.5435, 0, 0.1831], ["P", "1a", 0.8569, 0, 0.6797], ["P", "1b", 0.0253, 0.5, 0.877], ["P", "1b", 0.3243, 0.5, 0.376], ["O", "1a", 0.1669, 0, 0.6558], ["O", "1a", 0.2273, 0, 0.1507], ["O", "1a", 0.578, 0, 0.3406], ["O", "1a", 0.8235, 0, 0.8361], ["O", "1b", 0.0852, 0.5, 0.7239], ["O", "1b", 0.2641, 0.5, 0.2223], ["O", "1b", 0.6399, 0.5, 0.4044], ["O", "1b", 0.7205, 0.5, 0.9006], ["O", "2c", 0.1919, 0.3018, 0.9516], ["O", "2c", 0.1825, 0.2953, 0.4479], ["O", "2c", 0.6768, 0.213, 0.1206], ["O", "2c", 0.6973, 0.204, 0.6121]], "relaxed_in": "r²SCAN+U (U = 2.3 eV on Co)", "starting_structure": "a calculated one from the Materials Project"}, "values": {"gap_slope_with_pressure_meV_per_GPa": null, "gap_slope_with_log_volume_eV": null, "least_direct_gap_slope_with_log_volume_eV": null, "log_moment_slope_with_log_volume": -0.06, "hydrostatic_bulk_modulus_GPa": 57.4}, "ground_state": {"method": "r²SCAN+U", "program": "dft", "energy_above_hull_meV_per_atom": 70, "band_gap_eV": 0.53, "magnetic_order": "antiferromagnetic", "kind_of_order_is_decided_in_this_method": false}, "notes_on_the_results": {"notes": ["With 2% less and more volume (steps of 0.02 in ln V), and the shape and atoms relaxed, in the same magnetic order, the pressure changes by +1.15 and −1.15 GPa, which is a bulk modulus of 57.4 GPa. Each 1% of volume changes a by 0.42%, b by 0.29% and c by 0.29%, and the angles too.", "The r²SCAN+U gap changes by −10 meV when squeezed and by +2 meV when stretched. Those make no single slope. The squeezed side alone gives a dE/d ln V of 0.50 eV and the stretched side 0.08, and neither counts as a result.", "The least direct gap changes by −16 meV when squeezed and by +5 meV when stretched. Those make no single slope. The squeezed side alone gives a dE/d ln V of 0.78 eV and the stretched side 0.25, and neither counts as a result.", "The integral of the spin density's size, which is 0.49 μB per atom, changes by +0.17% when squeezed and by −0.08% when stretched, so d ln m/d ln V is −0.06.", "The remaining notes are on the crystal's structure and ground state.", "The crystal's relaxation moved far from the starting structure.", "In its magnetic order, a distortion shifts atoms by up to 0.01 Å, which is averaged out in the structure that is given."]}, "run_times": {"this_property": ["r²SCAN+U relaxation in a fixed cell, 9 runs (48 atoms, 96 k-points, spin-polarised): from 5.4 min (6 steps) to 14 min (7 steps) on 16 vCPUs, summing to 75 min.", "r²SCAN+U single point with band energies, 3 runs (48 atoms, 96 k-points, bands at 87 k-points, spin-polarised): 3.4 to 4.6 min each on 16 vCPUs (Intel Xeon), summing to 12 min.", "Together these used 23 vCPU-hours."]}}